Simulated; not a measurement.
{"property": "capture of carriers at a defect's level", "host": "wurtzite GaN", "formula": "GaN", "space_group": "P6_3mc", "defect": "Mg on a site of Ga next to a vacancy of Ga", "symbol": "Mg_Ga–v_Ga", "level": "(0/-1)", "method": "Every value is calculated by DFT, and not measured, in our plane-wave PAW DFT code. Each is under its method's name: the screened hybrid HSE06; DD-r²SCAN, which is r²SCAN with a share of 1/ε∞ = 0.184 of unscreened exact exchange; the middle-range hybrid HISS; or plain r²SCAN, whose gap is too narrow. The cell has 156 sites, on r²SCAN's lattice, with one mean-value k-point and smooth cutoffs centred on 480 eV (HSE06 and HISS) and 510 eV (DD-r²SCAN and r²SCAN). Each charge's start came from a search of many sites, shapes and spins in r²SCAN and HSE06, on an earlier build. HSE06 relaxed those starts. To find two states that a downhill path joins, one charge's structure is then given the other charge and relaxed. Each method relaxed both states at those spins, and followed each along the line through the minima, with closed shells kept unpolarised. Lower electronic states were searched for at both minima's structures, and not at the other points. The points take a looser SCF tolerance than the default, which moved a test's energy by under 0.2 meV. Where the carrier leaves its orbital on the defect, the difference of the two curves is extended as a straight line. Levels have Kumagai and Oba's correction (Phys. Rev. B 89, 195205), and count from that method's own band edges. The ions beyond the cell are added, as a second vibration that a point charge displaces, to the relaxation energies, Huang–Rhys factors, light, barriers and cross-sections. Cross-sections follow Alkauskas, Yan and Van de Walle (Phys. Rev. B 90, 075202), on each method's anharmonic curves. All take HSE06's electron–phonon coupling with the bands within 26 meV of the edge, uncorrected for the cell's charge, and a point charge's Sommerfeld factor at HSE06's harmonic mean mass. That analysis is by our own code. There is no spin–orbit coupling, dispersion term, vibrational entropy or narrowing of the gap by vibrations.", "lab_check": {"result": "This kind missed most of the marks that were set before it was compared with measurements. Only its levels passed. The figures are HSE06's, mostly for Si, Ge and GaN, and no gate oxide or silicon nitride was checked.", "levels": "Passed in HSE06 and DD-r²SCAN, and missed in the other two. 55 of 57 were found, and missed by 0.13 eV on average (10% of the gap), and by up to 0.67. DD-r²SCAN's missed by 0.13, HISS's by 0.18 and r²SCAN's by 0.28. Differences within a host missed by 0.14 eV, which is 90% of their mean size, though those over 0.2 eV had the right sign in 93% of pairs. The only three in oxides (Ga₂O₃ and ZnO) were all about 0.4 eV too shallow (34 to 71% of their depth). HSE06's gaps of GaN and AlN are 8% too narrow, and the other hybrids' 5 to 16% too wide. Oxides' gaps may be further off.", "relaxation_energies": "Missed. 20 were too large by 0.17 eV on average (53% of the measured mean), as an offset and not a factor, and the other hybrids' were larger still. In GaN about 0.07 eV of that comes from how the measured ones are defined. Changes within a host were good to 28%, and those over 0.1 eV had the right sign in 96% of pairs. Ten phonon energies were 37% too low, largely as they leave out the ions beyond the cell.", "light": "Missed. All 16 energies were too low, by 0.45 eV on average (17%; DD-r²SCAN's missed by 12% and HISS's by 11%) and by up to 1.3 in ZnO, though changes over 0.2 eV within a host all had the right sign. Ten widths in GaN were within 11% on average, but their order was unreliable.", "cross_sections": "Missed badly. 30 of 44 got a value. The 16 that release under three times their relaxation energy were off by a median factor of 10, and by up to 10⁵. The other 14 were off by a median factor of about 6,000, and by up to 10¹⁰ or more, nearly all too low, as were all 7 at attractive centres.", "barriers": "Missed. The cross-sections' own had a value for only 11, which missed by 0.02 eV on average, or as much as their size. Of the 16 classical barriers on the curves, 8 were under 0.1 eV, and the rest were 0.12 to 2.3 eV. So a high barrier or a small cross-section here doesn't show that the real capture is slow."}, "known_error": "A random sample, of 69 levels of 25 defects, was repeated in HSE06 in a cell about twice as large, at one k-point. In gaps over 2 eV the levels moved by 0.3% of the gap on average, the relaxation energies by 1.5% of their mean and the barriers by 5% of theirs. In narrower gaps those were 1.3%, 7% and 27%, the last mostly in a few cases. Cross-sections typically moved under twofold, but at worst by over 10⁵ (in Ge). By the later, fuller set of those repeats, about one in nine distances between the minima, and one in seven Huang–Rhys factors, moved by 10% or more. Searching 26 crossings in all coordinates changed their barriers by about 20% of their mean, and lowered 5 by over 0.1 eV. In a small cell, VASP's HSE06 repeated 172 sums of the two relaxation energies to 0.3% of their mean in the wider gaps, and to 0.5% in the narrower. In one more it ended in another electronic state, and was 55% higher. A barrier that rests on an extended curve is rough. Searching 61 defects again, with three times the random moves, found a lower state at 7 of their 183 stable charges (4%).", "definitions": "Q is the mass-weighted distance along the straight line from the higher charge's minimum (x = 0) to the lower's (x = 1). A charge's relaxation energy is its energy at the other's structure above its own minimum. Its phonon energy is from the cell's curvature along Q about that minimum, and its Huang–Rhys factor counts the phonons in its relaxation. A barrier on the curves is the least classical energy at which the two states meet, with the carrier at its band's edge. Tunnelling or a crossing off the line can make a real activation energy far lower, and a repulsive centre's field adds to it. Marcus's is (released − λ)²/4λ, for the mean relaxation energy λ, where the two are within twofold. A capture is inverted if it releases more than the final charge's relaxation energy. Light's energies are vertical ones, between the level and that band's edge. They're given where they lie in the gap and both charges keep the carrier on the defect, and don't show that it glows. A width is at half height, for a Gaussian. It takes one vibration along the line for all those in the cell, and so is narrower than they would give wherever soft and stiff ones both take part. A cross-section is for direct capture by many phonons alone, into one final structure, and is the coefficient over √(3kT/m), with the density-of-states mass. It leaves out capture through excited or hydrogen-like states, other vibrations, Auger capture and light, so a real one can be far larger. The carrier is taken to be in its band, though many oxides trap holes by themselves. A host's atom between the sites, with an empty site beside it, has sometimes just swung aside by about 1 Å, with its bonds whole. A small v is a vacancy.", "notes_with_values_in_HSE06_unless_they_name_another_method": ["Some of these results are doubtful; see the notes after them."], "band_gap_eV": {"HSE06": 3.21, "DD-r²SCAN": 3.69, "HISS": 4.06, "r²SCAN": 2.36}, "level_above_valence_band_eV": {"HSE06": 1.9, "DD-r²SCAN": 2.02, "HISS": 2.25, "r²SCAN": 1.26}, "distance_between_the_minima_u½Å": {"HSE06": 2.26, "DD-r²SCAN": 2.24, "HISS": 2.22, "r²SCAN": 2.25}, "longest_move_of_an_atom_Å": {"HSE06": 0.17, "DD-r²SCAN": 0.17, "HISS": 0.15, "r²SCAN": 0.19}, "part_of_each_relaxation_energy_from_ions_beyond_the_cell_eV": 0.14, "states": [{"charge": 0, "net_spin_μB": 0, "structure_in_HSE06": "One N lies between the sites, with 1 N at 1.23 Å and 2 Ga at 2.09 to 2.10 Å. One N lies between the sites, with 1 N at 1.23 Å and 2 Ga at 2.09 to 2.10 Å. One Mg lies on a 4-fold site of Ga, with 3 N at 1.98 to 2.01 Å. A 4-fold site of N is empty, 1.06 Å from the N, 2.23 Å from the N and 2.09 Å from the Mg. A 4-fold site of Ga is empty, 1.71 Å from the N, 1.69 Å from the N and 3.27 Å from the Mg. A 4-fold site of N is empty, 2.28 Å from the N, 1.10 Å from the N and 5.01 Å from the Mg.", "relaxation_energy_eV": {"HSE06": 1.04, "DD-r²SCAN": 1.06, "HISS": 1.15, "r²SCAN": 0.8}, "phonon_energy_meV": {"HSE06": 41, "DD-r²SCAN": 42, "HISS": 44, "r²SCAN": 39}, "Huang_Rhys_factor": {"HSE06": 24.0, "DD-r²SCAN": 23.0, "HISS": 25.0, "r²SCAN": 18.0}}, {"charge": -1, "net_spin_μB": 1, "structure_in_HSE06": "One N lies between the sites, with 1 N at 1.36 Å and 2 Ga at 2.00 Å. One Mg lies on a 4-fold site of Ga, with 3 N at 2.00 to 2.05 Å. A 4-fold site of Ga is empty, 1.63 Å from the N and 3.11 Å from the Mg. A 4-fold site of N is empty, 1.05 Å from the N and 4.85 Å from the Mg. The two empty sites are 1.95 Å apart. Those two atoms are 4.05 Å apart.", "relaxation_energy_eV": {"HSE06": 1.02, "DD-r²SCAN": 1.05, "HISS": 1.12, "r²SCAN": 0.92}, "phonon_energy_meV": {"HSE06": 37, "DD-r²SCAN": 38, "HISS": 40, "r²SCAN": 35}, "Huang_Rhys_factor": {"HSE06": 25.0, "DD-r²SCAN": 25.0, "HISS": 26.0, "r²SCAN": 24.0}}], "electron_capture": {"reaction": "Mg_Ga–v_Ga(0) + e⁻ → Mg_Ga–v_Ga(-1)", "centre": "neutral", "energy_released_eV": {"HSE06": 1.32, "DD-r²SCAN": 1.67, "HISS": 1.81, "r²SCAN": 1.11}, "barrier_on_the_curves_eV": {"HSE06": 0.03, "r²SCAN": 0.01}, "Marcus's_barrier_eV": {"HSE06": 0.02, "DD-r²SCAN": 0.09, "HISS": 0.1, "r²SCAN": 0.02}, "emitted_light_eV": {"HSE06": 0.3, "DD-r²SCAN": 0.62, "HISS": 0.69, "r²SCAN": 0.18}, "its_width_at_0_K_eV": {"HISS": 0.53}, "absorbed_light_that_frees_the_carrier_eV": {"HSE06": 2.36, "DD-r²SCAN": 2.73, "HISS": 2.96, "r²SCAN": 1.91}, "doubts_on_the_cross_section": "In HSE06 the curves cross close to the minimum at which the coupling was taken, where a coupling that is linear in the move vanishes, so the cross-section may be off tenfold or more, mostly by being too small.", "direct_multiphonon_cross_section_at_300_K_cm²": {"HSE06": 4.3e-16, "DD-r²SCAN": 1.5e-16, "HISS": 1.1e-16}, "its_range_among_the_hybrids_in_decades": 0.6, "in_HSE06": {"coupling_eV_per_u½Å": 0.09, "coupling_taken_at": "Mg_Ga–v_Ga(0)", "Sommerfeld_factor_at_300_K": 1.0, "coefficient_at_300_K_cm³_per_s": 1.1e-08, "cross_section_cm²": {"150 K": 4.8e-16, "450 K": 4.2e-16}, "its_activation_energy_near_300_K_eV": 0.0}}, "hole_capture": {"reaction": "Mg_Ga–v_Ga(-1) + h⁺ → Mg_Ga–v_Ga(0)", "centre": "attractive", "energy_released_eV": {"HSE06": 1.9, "DD-r²SCAN": 2.02, "HISS": 2.25, "r²SCAN": 1.26}, "barrier_rests_on_an_extended_curve_in": "HSE06 and HISS", "barrier_on_the_curves_eV": {"HSE06": "0.2 to 0.3, by where the extension begins"}, "Marcus's_barrier_eV": {"HSE06": 0.18, "DD-r²SCAN": 0.22, "HISS": 0.27, "r²SCAN": 0.05}, "emitted_light_eV": {"HSE06": 0.86, "DD-r²SCAN": 0.96, "HISS": 1.1, "r²SCAN": 0.46}, "its_width_at_0_K_eV": {"HSE06": 0.49, "DD-r²SCAN": 0.49, "HISS": 0.54}, "absorbed_light_that_frees_the_carrier_eV": {"HSE06": 2.91, "DD-r²SCAN": 3.07, "HISS": 3.37, "r²SCAN": 2.18}, "doubts_on_the_cross_section": "The coupling along the line is very weak, as it is where symmetry forbids it, so other vibrations, or a band just past the edge, may carry the capture. An attractive centre often captures much faster through its hydrogen-like states.", "direct_multiphonon_cross_section_at_300_K_cm²": {"DD-r²SCAN": 6.4e-19, "HISS": 1e-18, "r²SCAN": 8.1e-17}, "its_range_among_the_hybrids_in_decades": 0.2, "in_HSE06": {"coupling_eV_per_u½Å": 0.0024, "coupling_taken_at": "Mg_Ga–v_Ga(0)", "Sommerfeld_factor_at_300_K": 12.0}}, "agreement_between_methods": {"the_level_lies": {"in the gap's upper half": "HSE06, DD-r²SCAN, HISS and r²SCAN"}, "the_lower_barrier_on_the_curves_is": {"the electron's": "DD-r²SCAN, HISS and r²SCAN"}, "the_electron's_capture_is": {"inverted": "HSE06, DD-r²SCAN, HISS and r²SCAN"}, "the_hole's_capture_is": {"inverted": "HSE06, DD-r²SCAN, HISS and r²SCAN"}, "range_of_λ_among_the_hybrids_as_percent_of_its_mean": 10}, "atoms_in_HSE06": {"orbital_that_takes_the_carrier": "By Löwdin's projections at x = 0.5 and one k-point, which can make like atoms differ, it has 40% on N2 (mostly p) and 39% on N1 (mostly p), and 1% on the half of the atoms that is furthest from the defect.", "bonds_and_near_distances_that_change_most_Å_from_0_to_-1": ["N1–N2 1.230 → 1.362", "N1–Ga4 2.105 → 1.997", "N2–Ga3 2.097 → 1.998", "Ga2–N1 2.093 → 1.996", "Ga1–N2 2.088 → 1.999", "N7–N6 3.406 → 3.470", "N5–Mg1 2.005 → 2.048"], "shortest_distances_between_a_vacancy's_neighbours_Å": ["N–N 1.23 → 1.36 (3.18 in the perfect crystal)", "N–N 3.29 → 3.28 (3.18 in the perfect crystal)", "N–N 3.30 → 3.30 (3.18 in the perfect crystal)", "N–N 3.31 → 3.30 (3.18 in the perfect crystal)", "N–N 3.31 → 3.31 (3.18 in the perfect crystal)", "N–N 3.41 → 3.47 (3.18 in the perfect crystal)"], "columns": "atom | place at x = 0, in Å from the defect's middle | move to x = 1, in Å | moments at x = 0 and 1, in μB | Bader charges likewise", "nearest_atoms": ["Mg1 | -0.63 -2.77 0.57 | 0.03 0.16 -0.04 | 0.00 0.02 | 1.68 1.69", "N1 | -0.54 0.21 -0.41 | 0.00 -0.12 0.06 | 0.00 0.37 | -0.60 -0.91", "N2 | 0.08 1.27 -0.41 | 0.06 0.00 0.06 | 0.00 0.42 | -0.58 -0.84", "N3 | 1.00 -3.60 -0.17 | -0.01 0.01 0.00 | 0.00 0.00 | -1.83 -1.82", "N4 | -0.70 -2.62 2.55 | 0.01 0.01 -0.01 | 0.00 0.00 | -1.82 -1.82", "N5 | -2.33 -3.54 -0.15 | 0.03 0.03 0.01 | 0.00 0.00 | -1.82 -1.81", "N6 | 0.87 0.13 2.57 | 0.01 -0.01 0.05 | 0.00 0.00 | -1.66 -1.67", "N7 | 2.58 -0.87 -0.20 | 0.04 -0.02 -0.01 | 0.00 0.00 | -1.67 -1.66", "Ga1 | 0.89 1.85 -2.25 | -0.04 -0.02 0.10 | 0.00 0.02 | 1.66 1.66", "Ga2 | -0.61 -0.75 -2.27 | -0.02 0.04 0.10 | 0.00 0.02 | 1.65 1.65", "Ga3 | -0.88 2.86 0.57 | 0.05 -0.07 -0.04 | 0.00 0.02 | 1.64 1.66", "Ga4 | -2.40 0.28 0.57 | 0.07 -0.02 -0.05 | 0.00 0.02 | 1.63 1.65", "Ga5 | 2.81 3.02 0.65 | -0.04 -0.04 -0.01 | 0.00 0.01 | 1.60 1.60"]}, "curves_in_HSE06": {"columns": "x | Q in u½Å | the cell's energy in eV above its own minimum, of Mg_Ga–v_Ga(0) | of Mg_Ga–v_Ga(-1). Brackets mark a point that the curve leaves out, as one charge's electrons are changing their state there or before it, and a dash one that wasn't obtained.", "points": ["-1.43 | -3.25 | 2.633 | –", "-1.09 | -2.46 | 1.425 | –", "-0.74 | -1.67 | 0.621 | (2.453)", "-0.38 | -0.86 | 0.155 | 1.642", "0.00 | 0.00 | 0.000 | 0.872", "0.25 | 0.57 | 0.062 | 0.488", "0.50 | 1.13 | 0.239 | 0.215", "0.75 | 1.70 | 0.521 | 0.053", "1.00 | 2.26 | 0.896 | 0.000", "1.40 | 3.18 | (1.578) | 0.137", "1.85 | 4.19 | (2.353) | 0.595", "2.31 | 5.23 | (3.168) | 1.393", "2.80 | 6.34 | – | (2.125)"]}, "host_crystal": {"primitive_cell_Å": ["3.1839 0.0000 0.0000", "-1.5920 2.7574 0.0000", "0.0000 0.0000 5.1846"], "supercell_matrix": [[3, -1, 1], [-2, -3, 2], [1, -2, -2]], "nearest_image_Å": 12.6, "means_over_directions_in_r²SCAN": {"optical_permittivity": 5.43, "static_permittivity": 9.95, "mean_longitudinal_optical_phonon_meV": 91}, "masses_of_one_band_and_valley_in_HSE06": {"electron": {"density_of_states": 0.2, "harmonic_mean": 0.2}, "hole": {"density_of_states": 1.4, "harmonic_mean": 0.51}}}, "notes_on_the_results": {"notes_with_values_in_HSE06_unless_they_name_another_method": ["In r²SCAN the search's lowest Mg_Ga–v_Ga(0) had a net spin of 2 μB, but that method's values here are at HSE06's spin.", "At the other charge's structure Mg_Ga–v_Ga(0) has a lower electronic state than the one whose values are given: by 0.07 eV in HSE06 (net spin 0 μB), 0.19 eV in DD-r²SCAN (net spin 0 μB) and 0.18 eV in r²SCAN (net spin 0 μB).", "This Mg_Ga–v_Ga(-1) lies 0.69 eV above the lowest that was found at that charge, which has a net spin of 3 μB against this one's 1. The level between the two charges' lowest states is at 1.20 eV from the valence band's edge.", "One carrier changes the net spin by only 1 μB, so no single capture joins the two charges' lowest states."]}, "run_times": ["HSE06 relaxation and search for lower electronic states in our DFT code, 4 runs (155 atoms): 21 to 40 s each on one H100.", "HSE06 in our DFT code: both charges' relaxations, the points of both curves, and the searches for lower electronic states (155 atoms): 242 s on one H100.", "HSE06 relaxation of the perfect supercell, and band edges in the primitive cell, in our DFT code (156 atoms): 19 s on one H200.", "HSE06 electron–phonon couplings with the band edges in our DFT code (155 atoms): 54 s on one H100.", "DD-r²SCAN in our DFT code: both charges' relaxations, the points of both curves, and the searches for lower electronic states (155 atoms): 259 s on one H100.", "DD-r²SCAN relaxation of the perfect supercell, and band edges in the primitive cell, in our DFT code (156 atoms): 17 s on one H200.", "HISS in our DFT code: both charges' relaxations, the points of both curves, and the searches for lower electronic states (155 atoms): 260 s on one H100.", "HISS relaxation of the perfect supercell, and band edges in the primitive cell, in our DFT code (156 atoms): 28 s on one H200.", "r²SCAN in our DFT code: both charges' relaxations, the points of both curves, and the searches for lower electronic states (155 atoms): 1,135 s on 32 vCPUs (AMD EPYC 9755).", "r²SCAN relaxation of the perfect supercell, and band edges in the primitive cell, in our DFT code (156 atoms): 12 s on one H200."]}